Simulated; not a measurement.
{"formula": "CaFeB4", "space_group": "Cmmm", "property": "electric field gradients and quadrupole couplings", "method": {"name": "r²SCAN", "program": "dft", "known_error": "In our tests on 74 crystals, none a known magnet or with a U, 83 quadrupole couplings lay typically 10% from the measured ones, but small ones can be far off, and in four salts with nearly degenerate d orbitals Fe's Mössbauer splittings were mostly 1.6 to 3 times too large."}, "notes": ["The gradients are for atoms at rest. Vzz is the tensor's principal value of largest size. A coupling is the size of eQVzz/h, for the isotope's tabulated quadrupole moment Q (Stone, IAEA, INDC(NDS)-0833, 2021). A site's number counts its element's sites in the structure's order.", "The gradients are those of the magnetic state, whose order, uneven filling of the orbitals or slight distortion can give a site a gradient or an asymmetry that the structure's symmetry forbids. Where it makes a site's atoms differ, the largest is given. An NQR line leaves out the hyperfine field of that order, which would split it.", "The remaining notes are on the crystal's structure and ground state.", "r²SCAN puts the magnetic metals Cr, Fe and Co too low in energy beside many of their compounds, so one that has been made can seem unstable, most of all where that element is among its competing phases.", "r²SCAN can give a metal moments that are too large, or that the real one lacks, and can choose the wrong order."], "caution": "Some of these results are doubtful; see the notes after them.", "values": {"sites": {"Ca": {"Vzz_1e21_V_per_m2": 0.73, "asymmetry": 0.33, "isotope": "43Ca", "quadrupole_coupling_size_MHz": 0.722, "highest_NQR_line_MHz": 0.153}, "Fe": {"Vzz_1e21_V_per_m2": 4.46, "asymmetry": 0.95}, "B1": {"Vzz_1e21_V_per_m2": 0.58, "asymmetry": 0.52, "Vzz_axis": "along c", "isotope": "11B", "quadrupole_coupling_size_MHz": 0.574, "highest_NQR_line_MHz": 0.3}, "B2": {"Vzz_1e21_V_per_m2": 0.9, "asymmetry": 0.18, "Vzz_axis": "along c", "isotope": "11B", "quadrupole_coupling_size_MHz": 0.883, "highest_NQR_line_MHz": 0.444}, "B3": {"Vzz_1e21_V_per_m2": 1.07, "asymmetry": 0.31, "Vzz_axis": "along c", "isotope": "11B", "quadrupole_coupling_size_MHz": 1.05, "highest_NQR_line_MHz": 0.531}}}, "structure": {"cell": {"a": 7.267, "b": 9.352, "c": 3.326}, "sites": [["Ca", "4i", 0, 0.1982, 0], ["Fe", "4g", 0.3349, 0, 0], ["B", "4h", 0.1346, 0, 0.5], ["B", "4j", 0, 0.4094, 0.5], ["B", "8q", 0.2213, 0.3449, 0.5]], "relaxed_in": "r²SCAN", "starting_structure": "a calculated one, made by putting other elements into a structure from the Materials Project or the Crystallography Open Database and relaxing it with the learned potential PET-OMat"}, "ground_state": {"method": "r²SCAN", "program": "dft", "energy_above_hull_meV_per_atom": 51, "magnetic_order": "antiferromagnetic"}, "notes_on_the_results": {"notes": ["By Löwdin's projections, B1's p orbital along the axis of Vzz holds 0.85 electrons, and the two across it 0.85 each on average; B2's p orbital along the axis of Vzz holds 0.89 electrons, and the two across it 0.89 each on average; B3's p orbital along the axis of Vzz holds 0.81 electrons, and the two across it 0.88 each on average. These counts move charge from anions to cations, so they compare only between sites with like neighbours, and to about 0.03 electron. In our tests an imbalance of under 0.2 electron followed the gradient poorly.", "At Ca and Fe, a coarser mesh of k-points may change the gradient by up to a quarter, or by 0.04 × 10²¹ V/m² where it is small.", "Where the asymmetry is near 1, Vzz's sign and axis say little."]}, "run_times": {"this_property": ["r²SCAN single point with electric field gradients, 2 runs (24 atoms, spin-polarised): 16 s (392 k-points) and 31 s (810 k-points) on 16 vCPUs (AMD EPYC).", "r²SCAN single point (24 atoms, 392 k-points, spin-polarised): 26 s on 16 vCPUs (AMD EPYC).", "Together these used 19 vCPU-minutes."]}}